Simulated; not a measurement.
{"formula": "AgIn(SeO3)2", "space_group": "Pnma", "property": "refractive index and optical absorption", "method": {"name": "r²SCAN by independent particles, moved to HSE06's gap, without excitons, local fields, phonons or spin–orbit coupling", "program": "dft", "known_error": "In our tests on 54 crystals with direct gaps over 1.2 eV, it missed the refractive index measured below the gap by 3% on average, while Abbe numbers were about a quarter too high, and absorption near the edge was often only half the measured."}, "notes": ["The remaining notes are on the crystal's structure and ground state.", "r²SCAN puts Cu's and Ag's filled d levels too high, so such a compound's gap is typically 0.8 to 1.5 eV too narrow, and can close."], "caution": "Some of these results are doubtful; see the notes after them.", "values": {"refractive_index_at_long_wavelengths": 1.89, "electronic_permittivity": 3.57, "refractive_index_at_589_nm": 1.92, "refractive_index_at_589_nm_by_polarisation": {"along a": 1.87, "along b": 1.97, "along c": 1.93}, "birefringence_at_long_wavelengths": 0.092, "birefringence_at_589_nm": 0.1, "abbe_number": 37, "onset_of_direct_absorption_at_1_per_μm_eV": 5.12, "onset_above_band_gap_eV": 0.42, "onset_of_direct_absorption_at_10_per_μm_eV": 5.59, "direct_absorption_at_589_nm_per_μm": 0, "efficiency_of_an_ideal_solar_cell_0.5_μm_thick_by_direct_absorption_percent": 0.0}, "structure": {"cell": {"a": 12.903, "b": 5.511, "c": 8.204}, "sites": [["Ag", "4c", 0.1185, 0.25, 0.0138], ["In", "4c", 0.4014, 0.25, 0.1934], ["Se", "4c", 0.2106, 0.25, 0.4878], ["Se", "4c", 0.4318, 0.25, 0.7826], ["O", "4c", 0.3379, 0.25, 0.4346], ["O", "4c", 0.4866, 0.25, 0.9707], ["O", "8d", 0.0036, 0.5146, 0.1927], ["O", "8d", 0.2159, 0.0069, 0.6168]], "relaxed_in": "r²SCAN", "starting_structure": "a guess, made by putting other elements into another crystal's structure, and relaxing or resizing it with learned potentials"}, "ground_state": {"method": "r²SCAN", "program": "dft", "energy_above_hull_meV_per_atom": 0, "magnetic_order": "none"}, "notes_on_the_results": {"notes": ["Every transition is moved up by 1.26 eV, which makes the least direct gap 4.71 eV, as in HSE06. That is also its band gap, to within 0.02 eV.", "The transition across r²SCAN's least direct gap, at Γ, is forbidden or nearly so: its Kane energy 2|p|²/m is under 0.01 eV. The first transition at that point whose mean Kane energy is 1 eV or more lies 1.29 eV higher.", "Direct absorption that is under 1 per μm, but can still matter in a thick piece, begins at the least direct gap of 4.71 eV.", "Some polarisation reaches 1 per μm at 4.98 eV, and at 5.17 eV all of them do, a spread of 0.19 eV. By axis, it is first reached at 5.14 eV along a, 4.98 eV along b and 5.17 eV along c.", "Up to 12 eV, the mean ε₂, smoothed by 0.1 eV, has peaks of 4.0 at 7.6 eV, 3.6 at 9.5 eV and 3.2 at 11.2 eV.", "Spin–orbit coupling, which is left out, narrows the band gap by 0.08 eV, and may move the onsets by as much.", "The onsets share the error of HSE06's gap. In our tests on crystals other than halides to which it gave 4 to 6 eV, HSE06 missed 14 measured band gaps by 0.4 eV on average, nearly always too narrow, and 28 edges of absorption by as much, either way."]}, "run_times": {"this_property": ["HSE06 single point with band energies (40 atoms, 18 k-points, bands at 6 k-points): 50 s on 32 vCPUs (AMD EPYC).", "r²SCAN single point with independent-particle optics (40 atoms, 36 k-points, 18-point k-mesh for the optics, 323 bands, k·p interpolation between the k-points): 69 s on 16 vCPUs (AMD EPYC).", "r²SCAN single point with independent-particle optics (40 atoms, 36 k-points, 1 k-point for the optics, 64 empty bands): 28 s on 16 vCPUs (AMD EPYC).", "Together these used 53 vCPU-minutes."]}}